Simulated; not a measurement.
{"formula": "LiZnNbO4", "space_group": "P4_322", "property": "the electronic and static permittivities, Born charges and optical vibrations at Γ", "method": {"name": "the dielectric response, starting from the crystal as relaxed in HSEsol", "program": "our DFT code", "run_in": "HSEsol", "by_quantity": ["birefringence: HSEsol, of the electrons alone, at long wavelengths; in size", "refractive index: HSEsol, of the electrons alone, at long wavelengths"], "in_general": "Perturbation theory gives the electronic permittivity and, except in most magnets, the Born charges. Where it can't take the ground state's functional, another stands in. Harmonic vibrations give the ions' part. Against measurements, r²SCAN's electronic permittivity was typically 5% off (HSE06's 2%), at worst 31% high or 66% low, and the top frequency 3%. Across 120 crystals, r²SCAN's static permittivity was typically 4% off below 20, and 21% above. Our DFT code gives the electrons' response and force constants. A repeat uses VASP. Our own scripts take slopes where runs give only forces or Berry phases, impose symmetry and sum rules, find the modes, and apply Gonze and Lee's formulas.", "caveats": ["Our DFT code calculated the response to a field and the vibrations at Γ by perturbation theory in HSEsol, for the relaxed crystal. The force constants come from a coarser k-mesh than usual, and are corrected by the change that r²SCAN shows between the two. The field's k-mesh was a little too coarse. So the response is corrected by two thirds of the change that r²SCAN shows from that mesh to a converged one, since HSE06's electronic permittivity changed by about that share in our tests.", "Those differ slightly, which adds to the error of any difference between the runs, and can by itself fail a check."]}, "values": {"electronic_permittivity": 3.95, "static_permittivity": 15.3, "refractive_index": 1.988, "birefringence": 0.03, "lowest_optical_vibration_at_Γ_in_cm⁻¹": 92, "highest_vibration_at_Γ_without_the_longitudinal_shift_in_cm⁻¹": 844, "highest_vibration_at_Γ_with_the_longitudinal_shift_in_cm⁻¹": 870}, "structure": {"cell": {"a": 6.026, "c": 8.302}, "sites": [["Li", "4a", 0, 0.2162, 0], ["Zn", "4c", 0.2583, 0.2583, 0.625], ["Nb", "4b", 0.5, 0.2145, 0], ["O", "8d", 0.0177, 0.264, 0.2534], ["O", "8d", 0.2668, 0.4815, 0.0163]], "relaxed_in": "HSEsol", "starting_structure": "a measured one from the Crystallography Open Database"}, "notes_on_the_results": {"notes": ["Our DFT code calculated the response to a field and the vibrations at Γ by perturbation theory in HSEsol, for the relaxed crystal. The force constants come from a coarser k-mesh than usual, and are corrected by the change that r²SCAN shows between the two. The field's k-mesh was a little too coarse. So the response is corrected by two thirds of the change that r²SCAN shows from that mesh to a converged one, since HSE06's electronic permittivity changed by about that share in our tests. Uncorrected, its mean is 3.91.", "Electronic permittivity ε∞, with the ions held: 3.91 in the plane of a and b and 4.03 along c, with a mean of 3.95. Well below the gap and above the vibrations, the mean gives a refractive index of 1.988, and the birefringence is 0.030, with the higher index for a field along c.", "Born charges in e, as means over directions: Li +1.08 (principal values +0.83, +0.91 and +1.49), Zn +2.43 (principal values +2.18, +2.40 and +2.71), Nb +5.66 (principal values +4.93, +5.55 and +6.49), O1 −2.17 (principal values −3.67, −1.58 and −1.27), O2 −2.41 (principal values −3.47, −2.49 and −1.27).", "Static permittivity, with the ions free and the cell held: 13.6 in the plane of a and b and 18.6 along c, with a mean of 15.3. Of the 11.3 that the ions add to the mean, 1.36 comes from the vibration at 200 cm⁻¹ (kinetic energy 59% O and 37% Zn), 1.33 from that at 238 cm⁻¹ (47% O, 25% Zn and 21% Nb) and 1.08 from that at 344 cm⁻¹ (61% O, 16% Zn and 13% Nb). The lowest vibration that adds 0.1 or more is at 92 cm⁻¹ (59% Nb, 21% O, 10% Li and 10% Zn), and adds 0.13. The polar vibrations' mean frequency, weighted by what each adds and taken over inverse squares, is 235 cm⁻¹.", "Optical vibrations at Γ, without the longitudinal shift, run from 92 to 844 cm⁻¹, and number 81. The lowest one's kinetic energy is 59% Nb, 21% O, 10% Li and 10% Zn, and the highest one's 95% O. With the field that a long polar wave brings, the highest frequency in any direction is 870 cm⁻¹, and that vibration's kinetic energy is 86% O."]}, "run_times": {"this_calculation": ["Our DFT code, HSEsol DFPT Γ-point phonons with their ground state (28 atoms, 18 k-points): 17 min on 16 vCPUs (AMD EPYC).", "Our DFT code, r²SCAN DFPT Γ-point phonons with their ground state, 2 runs (28 atoms): 30 s (18 k-points) and 51 s (36 k-points) on 16 vCPUs (AMD EPYC).", "Our DFT code, HSEsol single point (28 atoms, 8 k-points): 49 s on 16 vCPUs (Intel Xeon).", "Our DFT code, HSEsol DFPT permittivity and Born charges with their ground state (28 atoms, 8 k-points): 3.2 min on 16 vCPUs (AMD EPYC).", "Our DFT code, r²SCAN DFPT permittivity and Born charges with their ground state (28 atoms, 8 k-points): 58 s on 4 vCPUs (AMD EPYC).", "Our DFT code, r²SCAN DFPT permittivity and Born charges with their ground state (28 atoms, 36 k-points, further k-points of its own for the field's response): 18 s on 16 vCPUs (Intel Xeon).", "Together these used 6.1 vCPU-hours."]}}